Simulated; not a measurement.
{"formula": "Hf3C2As", "space_group": "P6_3/mmc", "property": "optical response and colour of a metal", "method": {"name": "r²SCAN", "program": "dft", "known_error": "In our tests on 21 metals, its reflectance near 633 nm missed the measured one by 4 percentage points in the median, but by 19 to 28 in copper, TiN and AuAl₂, and in an earlier test by 38 in VN."}, "notes": ["The spectrum is that of independent particles, without local fields or spin–orbit coupling. The free electrons' damping isn't calculated, but taken as 0.1 eV. The transitions between bands are smeared by 0.1 eV, and their lifetimes, which would smooth peaks and dips, are left out.", "A reflectance is a flat surface's at normal incidence, and the colour is that of its mirror reflection in daylight. They and ε are means over polarisations. The film is free-standing and has that mean ε, and the sunlight is AM1.5G. The sphere is far smaller than the wavelength, and a value for a range is a mean over photon energy.", "The lowest plasmon is taken as the first energy at which ε₁ rises through zero with an ε₂ under 2, or under 5 if that zero is sharp. The strongest peak of energy loss can lie far higher. Over 8 eV ε₁ often grazes zero, so the plasmon can be many eV wide, and another zero could have counted. Its energy hasn't been tested against measurement."], "structure": {"cell": {"a": 3.389, "c": 17.688}, "sites": [["Hf", "2a", 0, 0, 0], ["Hf", "4f", "1/3", "2/3", 0.1432], ["C", "4f", "1/3", "2/3", 0.5771], ["As", "2b", 0, 0, 0.25]], "relaxed_in": "r²SCAN", "starting_structure": "a calculated one from the Open Quantum Materials Database"}, "values": {"unscreened_plasma_energy_of_free_electrons_eV": 4.4, "least_unscreened_plasma_energy_over_polarisations_eV": 2.09, "polarisation_of_plasmon_and_onset": "across c", "lowest_plasmon_eV": 20.7, "interband_onset_eV": null, "reflectance_percent": {"450 nm": 43, "550 nm": 58, "633 nm": 49, "650 nm": 48}, "permittivity_at_633_nm": {"ε1": 14, "ε2": 22}, "interband_ε2": {"0.5 eV": 16, "0.75 eV": 10, "1 eV": 8.7, "1.25 eV": 11, "1.5 eV": 13, "2 eV": 23, "3 eV": 11, "5 eV": 9.0}, "colour_CIELAB": {"L*": 79, "a*": -5, "b*": 11, "C*": 12}, "sunlight_absorbed_by_an_opaque_piece_percent": 49, "daylight_through_a_10_nm_film_percent": 21, "width_of_hyperbolic_range_eV": 0.57, "absorption_of_a_small_sphere_in_water_um2_per_um3": {"400 to 700 nm": 15, "700 to 1350 nm": 7.2}, "mean_interband_ε2_from_800_to_2500_nm": 11}, "ground_state": {"method": "r²SCAN", "program": "dft", "energy_above_hull_meV_per_atom": 0, "magnetic_order": "none"}, "notes_on_the_results": {"notes": ["The free electrons' plasma energy is 4.40 eV (5.2 across c and 2.1 along c). The plasmon is given for light polarised across c, where the crystal conducts best. That polarisation's ε₁ first rises through zero at 1.32 eV, but with an ε₂ of 9.1 that is too damped to count as a plasmon. The lowest zero that is sharp, or has little loss, is the plasmon at 20.70 eV.", "Up to 8 eV, the mean ε₂ of the transitions between bands has a local peak of 28 at 2.1 eV. For light polarised across c, the ε₂ of the transitions between bands is already over 1 at 0.3 eV, the lowest energy that is looked at, so no onset is given. A clear window, in which it stays under 1 just above the plasmon, is looked for only where the plasmon lies under 5 eV.", "At 633 nm, depending on the polarisation, it reflects 46% across c and 56% along c, a contrast of 10 points.", "Between 0.5 and 5 eV, a small sphere of it in water absorbs with its most prominent peak at 1.26 eV, where its cross-section for each volume is 10 μm² per μm³ and ε is −1.8 + 9.2i for the polarisation that absorbs most. By 5 eV that cross-section has risen further, to 44. The sphere's plasmon needs ε₁ near −3.5 and a small ε₂.", "From 0.48 eV to 1.05 eV the crystal is hyperbolic: ε₁ is negative for one polarisation and positive for another, and in both larger in size than ε₂. The loss matters least at 0.55 eV, where ε is −70 + 36i across c and 14 + 7.0i along c. Its lower end is set by the positive ε₁, and just beyond it ε is 7.4 + 8.4i along c. Its upper end is set by the negative ε₁, and just beyond it ε is −9.8 + 10i across c."]}, "run_times": {"this_property": ["r²SCAN single point with independent-particle optics (12 atoms, 507 k-points, 187 bands, k·p interpolation between the k-points): 2.1 min on 4 vCPUs (AMD EPYC)."]}}